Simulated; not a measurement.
{"formula": "Y2AgZnAs2O2", "space_group": "P-4m2", "property": "optical response and colour of a metal", "method": {"name": "r²SCAN", "program": "dft", "known_error": "In our tests on 21 metals, its reflectance near 633 nm missed the measured one by 4 percentage points in the median, but by 19 to 28 in copper, TiN and AuAl₂, and in an earlier test by 38 in VN."}, "notes": ["The spectrum is that of independent particles, without local fields or spin–orbit coupling. The free electrons' damping isn't calculated, but taken as 0.1 eV. The transitions between bands are smeared by 0.1 eV, and their lifetimes, which would smooth peaks and dips, are left out.", "A reflectance is a flat surface's at normal incidence, and the colour is that of its mirror reflection in daylight. They and ε are means over polarisations. The film is free-standing and has that mean ε, and the sunlight is AM1.5G. The sphere is far smaller than the wavelength, and a value for a range is a mean over photon energy. The dip is the lowest clear local minimum from 390 to 750 nm, and its place is only rough.", "The lowest plasmon is taken as the first energy at which ε₁ rises through zero with an ε₂ under 2, or under 5 if that zero is sharp. The strongest peak of energy loss can lie far higher."], "structure": {"cell": {"a": 3.917, "c": 9.227}, "sites": [["Y", "2g", 0, 0.5, 0.3817], ["Ag", "1a", 0, 0, 0], ["Zn", "1b", 0.5, 0.5, 0], ["As", "2g", 0, 0.5, 0.8115], ["O", "1c", 0.5, 0.5, 0.5], ["O", "1d", 0, 0, 0.5]], "relaxed_in": "r²SCAN", "starting_structure": "a calculated one from the Open Quantum Materials Database"}, "values": {"unscreened_plasma_energy_of_free_electrons_eV": 3.18, "least_unscreened_plasma_energy_over_polarisations_eV": 0.47, "polarisation_of_plasmon_and_onset": "across c", "lowest_plasmon_eV": 1.66, "interband_onset_eV": null, "width_of_clear_window_above_plasmon_eV": 0.0, "reflectance_percent": {"450 nm": 26, "550 nm": 19, "633 nm": 12, "650 nm": 12}, "permittivity_at_633_nm": {"ε1": 3.2, "ε2": 1.6}, "dip_in_reflectance": {"wavelength_nm": 620, "reflectance_percent": 11}, "interband_ε2": {"0.5 eV": 12, "0.75 eV": 6.2, "1 eV": 4.3, "1.25 eV": 3.6, "1.5 eV": 3.6, "2 eV": 0.94, "3 eV": 1.7, "5 eV": 11}, "colour_CIELAB": {"L*": 49, "a*": -7, "b*": -15, "C*": 17}, "sunlight_absorbed_by_an_opaque_piece_percent": 66, "daylight_through_a_10_nm_film_percent": 87, "width_of_hyperbolic_range_eV": 0.92, "absorption_of_a_small_sphere_in_water_um2_per_um3": {"400 to 700 nm": 2.7, "700 to 1350 nm": 17}, "mean_interband_ε2_from_800_to_2500_nm": 5.2}, "ground_state": {"method": "r²SCAN", "program": "dft", "energy_above_hull_meV_per_atom": 76, "magnetic_order": "none"}, "notes_on_the_results": {"notes": ["The free electrons' plasma energy is 3.18 eV (3.9 across c and 0.5 along c). The plasmon is given for light polarised across c, where the crystal conducts best. With the transitions between bands, the lowest plasmon lies at 1.66 eV, where that polarisation's ε₁ rises through zero and ε₂, with the free electrons' part, is 2.0. By axis, the lowest plasmons are: 1.66 eV across c and none under 8 eV along c.", "Up to 8 eV, the mean ε₂ of the transitions between bands has a local peak of 19 at 4.1 eV. For light polarised across c, the ε₂ of the transitions between bands is already over 1 at 0.3 eV, the lowest energy that is looked at, so no onset is given. But it falls under 1 higher up. Counting only energies below 5 eV, it stays there longest from 1.76 eV, and that stretch ends at 2.50 eV. It is over 1 at the plasmon, so no clear window, in which it would stay under 1, opens there.", "At 633 nm, by axis, ε is 3.0 + 0.42i across c and 3.8 + 3.9i along c. Depending on the polarisation, it reflects 7% across c and 20% along c, a contrast of 13 points.", "Between 0.5 and 5 eV, a small sphere of it in water absorbs with its most prominent peak at 1.26 eV, where its cross-section for each volume is 25 μm² per μm³ and ε is −3.2 + 3.8i for the polarisation that absorbs most. By 5 eV that cross-section has risen further, to 46. The sphere's plasmon needs ε₁ near −3.5 and a small ε₂.", "From 0.3 eV, the lowest energy that is looked at, to 1.22 eV the crystal is hyperbolic: ε₁ is negative for one polarisation and positive for another, and in both larger in size than ε₂. The loss matters least at 0.56 eV, where ε is −43 + 20i across c and 14 + 6.4i along c. Its upper end is set by the negative ε₁, and just beyond it ε is −3.7 + 3.8i across c."]}, "run_times": {"this_property": ["r²SCAN single point with independent-particle optics (8 atoms, 432 k-points, 101 bands, k·p interpolation between the k-points): 89 s on 4 vCPUs (AMD EPYC)."]}}